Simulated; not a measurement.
{"formula": "Hg2O(NO3)", "space_group": "P2_1/c", "property": "large polarons", "method": {"name": "r²SCAN+rVV10, by Fröhlich's model and Feynman's solution of it, from the band masses, the Born charges and the vibrations at Γ, with the response to a field in r²SCAN", "program": "dft", "known_error": "In our tests on six simple semiconductors and halides, the electrons' coupling lay within 20% of the value that follows from measurements in five (listed by Devreese, arXiv:cond-mat/0004497) and was half of it in CuCl (whose measured phonon we took from memory), and holes, edges of d or f bands and compounds of Pb, Bi or Po weren't tested."}, "notes": ["Spin–orbit coupling is left out. Where an edge is made of the levels of Hg, other than s levels, it can change that carrier's mass severalfold, and the other values change with the mass.", "Masses are in electron masses, at the polar phonons' energy from each band edge, and α is the Fröhlich coupling. The model leaves out short-range forces, which can trap a carrier whatever its α.", "Here k is in the reciprocal vectors of the cell that is given.", "The remaining notes are on the crystal's structure and ground state.", "The gap in r²SCAN+rVV10 is typically 20 to 30% too narrow, by our tests."], "structure": {"cell": {"a": 5.532, "b": 6.649, "c": 11.378, "beta": 101.06}, "sites": [["Hg", "4e", 0.0029, 0.1846, 0.2605], ["Hg", "4e", 0.3249, 0.5179, 0.5564], ["N", "4e", 0.4476, 0.0263, 0.6363], ["O", "4e", 0.0153, 0.5539, 0.6453], ["O", "4e", 0.2396, 0.1041, 0.6024], ["O", "4e", 0.3658, 0.5946, 0.8953], ["O", "4e", 0.4673, 0.6265, 0.2047]], "relaxed_in": "r²SCAN+rVV10", "starting_structure": "a calculated one from the Materials Project"}, "values": {"electron_frohlich_coupling": 2.86, "electron_polaron_binding_meV": 78, "electron_polaron_mass_m_e": 1.4, "hole_frohlich_coupling": 3.62, "hole_polaron_binding_meV": 100, "hole_polaron_mass_m_e": 2.9, "mean_longitudinal_polar_phonon_meV": 26}, "ground_state": {"method": "r²SCAN+rVV10", "program": "dft", "energy_above_hull_meV_per_atom": 0, "magnetic_order": "none"}, "notes_on_the_results": {"notes": ["ε∞ is 4.38 and ε₀ is 9.77, and 1/ε∞ − 1/ε₀, as a mean over directions, is 0.127. The longitudinal polar modes that screen most lie between 13 and 73 meV. One mean stands for them only roughly.", "Electrons, at the zone-boundary point k = (0.5, 0, 0): the conductivity mass is 0.76, and α uses ⟨√m⟩² = 0.80. Summed over the polar modes, α is 2.86, and with a mean phonon of 26 meV the length √(ħ/2mω) is 13.5 Å. The polaron is bound by 77.9 meV, and its mass is 1.4.", "Holes, at the zone-boundary point k = (0.5, 0, 0): the conductivity mass is 1.1, and α uses ⟨√m⟩² = 1.3. Summed over the polar modes, α is 3.62, and with a mean phonon of 26 meV the length √(ħ/2mω) is 10.8 Å. The polaron is bound by 99.6 meV, and its mass is 2.9. With the band's anisotropy, the coupling is taken to add to the polaron's mass as α = 4.12 would in a round band. By direction and band, the masses run from about 0.56 to 3.2 or more, so one mass stands for them only roughly."]}, "run_times": {"this_property": ["r²SCAN+rVV10 finite-difference Γ-point phonons with their ground state (28 atoms, 40 k-points): 8.4 min on 16 vCPUs (Intel Xeon).", "r²SCAN DFPT permittivity and Born charges with their ground state (28 atoms, 40 k-points, further k-points of its own for the field's response): 75 s on 16 vCPUs (AMD EPYC).", "r²SCAN+rVV10 single point with band energies (28 atoms, 24 k-points, bands at 105 k-points): 32 s on 16 vCPUs (Intel Xeon).", "Together these used 2.7 vCPU-hours."]}}